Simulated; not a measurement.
{"material": "amorphous SiO₂/largely crystalline HfO₂ with an oxide layer of 75% Na and 25% Ta", "family": "dipole layers between amorphous silica and largely crystalline hafnia", "design": {"dopant": "Na", "codopant": "Ta", "share": 25}, "added_cations_1e14_per_cm2": {"Na": 5.44, "Ta": 1.81}, "method": "Learned potentials made this structure. NEP89 quenched the two films, and PET-MAD relaxed them, and then, with every mass set to 25 u, melted the middle of the stack at 5000 K, held it at 3200 K for 4.5 ps, cooled it to 1400 K in 9 ps and then to 100 K, and relaxed it. r²SCAN at 500 eV (PAW, Γ point, dipole correction) then relaxed it for up to 12 steps, towards 0.12 eV/Å. Atoms tagged 0 stayed where the potentials put them, and those tagged 2 moved as one body. The undoped stacks' and crystalline oxides' values were calculated beforehand in the DFT code, with the same PAW files. A threshold shift is the vacuum step of a blank, which is the same stack with a layer of HfO₂, less this stack's.", "check_against_measurements": "This method missed its check: for six elements, differences between mean shifts were 0.32 V off, where 0.25 was allowed and predicting no change gives 0.44. That supports a large change's direction, and not its size. The other quantities are unchecked. No measured shift was compared for Na.", "limits": "There is no silicon channel, gate metal or fixed charge, and the layer was put at the interface by hand. The potentials have no explicit long-range electrostatics. PET-MAD's energies favour large dipoles more than r²SCAN's do, so it probably exaggerates differences between layers. The slab's free faces can set its gap. The melt's height is fixed by an assumed volume for each oxide, which the added thickness mostly repeats.", "note": "This is one small glass. Its step scatters from glass to glass by 0.6 to 1.2 V, depending on the layer, so only the mean of many is a prediction. A state's shares are as the DFT code divides it among the atoms, and another division would give other shares.", "zero_of_the_shifts": "The blank only adds HfO₂ to HfO₂, which should shift nothing, yet its vacuum step lies 0.26 ± 0.05 V from that of the stack with no layer, for an unknown cause. So the zero of these shifts is unsure by about that much, and those from the blank were mostly more negative than the measured ones.", "threshold_shift_of_all_cells_V": {"mean": -1.334, "standard_error": 0.088, "cells": 127, "mean_from_the_stack_with_no_layer": -1.066}, "r2SCAN": {"vacuum_step_hafnia_less_silica_eV": -0.466, "slab_gap_eV": 4.243, "highest_filled_state_shares": {"O": 0.91, "Si": 0.0, "Hf": 0.05, "Ta": 0.0, "Na": 0.04}, "lowest_empty_state_shares": {"O": 0.55, "Si": 0.1, "Hf": 0.17, "Ta": 0.1, "Na": 0.08}, "threshold_shift_V": -0.561, "largest_force_left_eV_per_angstrom": 0.119, "dopants": {"Na": {"effective_coordination_number": 4.21, "oxygen_bond_angstrom": 2.34, "share_of_its_oxygens_on_Si": 0.42, "share_of_its_oxygens_on_Hf": 0.47}, "Ta": {"effective_coordination_number": 4.68, "oxygen_bond_angstrom": 1.913, "share_of_its_oxygens_on_Si": 0.4, "share_of_its_oxygens_on_Hf": 0.4}}, "Si_O_Si_bridges": 45, "oxygens_on_one_Si": 6, "O_O_bonds": 0}, "structure_from_the_learned_potentials": {"cell_angstrom": [10.5, 10.5, 29.0], "elements": "O Si O Si O O O O O O Si O Si O O O O Si O Si O O O Si O O Si O O O O Si Si Si O O Si O Si O O O O O O O Si Si Si O Si O Si Si O Si O O O O Si O Si Si O O O O O O Si O O Hf O O O O O O O Hf O O Hf O O Hf Hf Hf Hf O O O O O Hf O O O O O Hf O Hf Hf Hf O Hf O Hf Hf O O O Hf O Hf Hf O O O O Hf O O O O O O Hf O O Hf O O Hf O O Hf Hf O O O Ta Na Na O O O Ta O O Na O O Na O Na Na", "tags": "1000110001011011010110111001100111110001110011100010011110000100000001001121121222111222111222112121122121211221121121122122122221122211211222111111111111111111", "positions_angstrom": [[1.122, 2.81, 10.771], [8.499, 0.38, 6.72], [6.005, 5.307, 8.313], [9.253, 5.872, 7.255], [7.039, 2.42, 12.323], [6.923, 3.947, 10.286], [2.183, 1.842, 8.501], [8.112, 10.235, 8.164], [0.698, 2.908, 6.581], [6.3, 9.109, 9.948], [9.8, 2.844, 7.428], [8.791, 6.296, 10.999], [0.959, 1.702, 9.614], [5.594, 0.103, 7.694], [1.762, 1.245, 12.893], [8.901, 0.733, 11.419], [1.512, 9.627, 8.17], [6.166, 8.876, 11.597], [10.091, 1.973, 8.764], [9.675, 7.226, 10.044], [4.314, 3.902, 9.956], [7.318, 10.379, 5.708], [6.729, 1.12, 9.956], [3.861, 4.396, 11.426], [6.599, 10.31, 12.247], [7.854, 5.862, 6.423], [1.434, 7.113, 6.406], [0.014, 9.747, 12.836], [2.835, 8.245, 10.11], [1.994, 0.681, 6.141], [9.397, 4.352, 7.794], [2.188, 7.114, 11.064], [10.084, 10.118, 11.305], [1.538, 2.749, 12.36], [9.205, 6.698, 13.702], [4.677, 8.55, 12.176], [5.011, 2.874, 6.506], [5.503, 6.865, 6.205], [4.252, 7.87, 6.213], [9.557, 8.796, 10.474], [2.225, 7.703, 12.584], [0.761, 0.288, 10.405], [9.069, 6.907, 8.519], [4.816, 9.271, 5.497], [0.7, 6.791, 10.521], [3.039, 5.759, 11.173], [6.708, 3.959, 11.892], [2.5, 8.381, 8.562], [2.096, 2.129, 6.897], [8.59, 2.023, 6.698], [3.574, 8.329, 13.347], [5.71, 4.23, 5.924], [5.738, 3.947, 9.189], [8.207, 6.526, 12.498], [7.6, 4.976, 12.775], [7.321, 1.043, 11.48], [3.062, 3.376, 12.343], [1.685, 7.072, 8.026], [0.053, 6.23, 6.288], [9.991, 10.393, 6.414], [1.025, 9.971, 6.64], [5.246, 4.558, 12.264], [6.66, 10.376, 8.876], [6.28, 5.552, 6.712], [3.852, 8.416, 7.68], [5.303, 1.534, 5.624], [3.381, 3.003, 6.471], [5.571, 2.79, 8.05], [1.128, 8.597, 5.811], [0.674, 3.662, 13.316], [5.718, 0.02, 6.071], [2.946, 6.941, 5.72], [1.14, 2.664, 19.771], [8.034, 9.328, 18.311], [6.358, 9.24, 21.683], [6.399, 8.133, 17.826], [1.628, 5.845, 15.452], [6.356, 3.993, 21.684], [8.094, 2.61, 19.44], [8.108, 3.667, 23.495], [8.108, 8.918, 23.496], [4.606, 5.108, 21.978], [2.741, 5.424, 17.903], [0.942, 9.093, 15.748], [9.862, 1.518, 19.377], [9.857, 9.241, 21.679], [1.114, 1.225, 23.443], [8.107, 10.356, 21.97], [1.091, 4.074, 18.346], [2.809, 1.422, 19.306], [8.106, 4.08, 17.897], [9.86, 1.267, 21.488], [4.608, 1.225, 23.442], [2.854, 3.994, 21.685], [10.034, 2.882, 17.834], [8.102, 7.914, 19.732], [4.608, 10.355, 21.97], [4.522, 2.6, 19.57], [1.105, 3.665, 23.503], [1.235, 7.914, 19.073], [6.378, 5.378, 17.842], [6.357, 6.517, 21.493], [2.856, 7.771, 23.074], [8.136, 5.414, 19.786], [2.856, 2.518, 23.07], [4.626, 4.063, 18.099], [9.857, 2.521, 23.071], [1.03, 0.132, 19.696], [0.888, 9.471, 17.736], [1.103, 8.918, 23.497], [1.107, 5.106, 21.977], [9.84, 6.765, 19.33], [6.338, 0.108, 17.873], [2.86, 1.271, 21.482], [8.106, 0.124, 19.859], [2.894, 6.794, 19.384], [4.603, 3.665, 23.498], [6.403, 6.697, 19.359], [4.677, 9.323, 18.199], [9.86, 3.99, 21.684], [8.1, 1.228, 23.44], [1.112, 5.449, 19.883], [1.113, 6.478, 23.446], [1.106, 10.357, 21.969], [9.633, 8.156, 17.733], [2.862, 6.521, 21.49], [2.856, 9.246, 21.688], [9.857, 6.517, 21.493], [8.109, 6.477, 23.448], [9.935, 5.405, 17.865], [6.318, 1.557, 19.328], [6.355, 1.268, 21.484], [4.608, 8.915, 23.496], [6.358, 7.769, 23.075], [2.858, 10.38, 17.855], [8.2, 3.84, 15.998], [9.857, 7.773, 23.072], [4.608, 5.354, 19.765], [4.591, 7.929, 19.657], [6.355, 2.52, 23.068], [8.109, 5.107, 21.975], [4.607, 6.474, 23.452], [2.746, 2.894, 17.748], [6.234, 2.886, 17.76], [1.266, 10.357, 14.221], [2.206, 3.091, 15.188], [10.084, 7.02, 15.779], [0.844, 1.207, 15.345], [9.678, 0.176, 17.776], [4.585, 0.1, 19.81], [3.268, 6.321, 16.027], [3.094, 9.677, 14.079], [3.465, 7.767, 17.336], [0.82, 5.904, 13.309], [4.016, 7.242, 14.482], [4.332, 4.77, 16.038], [9.23, 4.113, 14.099], [7.058, 7.67, 12.23], [6.429, 4.943, 15.184], [9.315, 1.762, 16.027]]}, "structure_after_r2SCAN": {"cell_angstrom": [10.5, 10.5, 29.0], "elements": "O Si O Si O O O O O O Si O Si O O O O Si O Si O O O Si O O Si O O O O Si Si Si O O Si O Si O O O O O O O Si Si Si O Si O Si Si O Si O O O O Si O Si Si O O O O O O Si O O Hf O O O O O O O Hf O O Hf O O Hf Hf Hf Hf O O O O O Hf O O O O O Hf O Hf Hf Hf O Hf O Hf Hf O O O Hf O Hf Hf O O O O Hf O O O O O O Hf O O Hf O O Hf O O Hf Hf O O O Ta Na Na O O O Ta O O Na O O Na O Na Na", "tags": "1000110001011011010110111001100111110001110011100010011110000100000001001121121222111222111222112121122121211221121121122122122221122211211222111111111111111111", "positions_angstrom": [[1.068, 2.891, 10.711], [8.499, 0.38, 6.72], [6.005, 5.307, 8.313], [9.253, 5.872, 7.255], [7.027, 2.37, 12.317], [6.911, 3.916, 10.286], [2.183, 1.842, 8.501], [8.112, 10.235, 8.164], [0.698, 2.908, 6.581], [6.246, 9.116, 9.905], [9.8, 2.844, 7.428], [8.785, 6.35, 10.968], [0.962, 1.732, 9.607], [5.594, 0.103, 7.694], [1.601, 1.4, 12.889], [8.931, 0.803, 11.299], [1.512, 9.627, 8.17], [6.09, 8.895, 11.546], [10.091, 1.973, 8.764], [9.689, 7.257, 10.021], [4.312, 3.953, 9.968], [7.318, 10.379, 5.708], [6.703, 1.118, 9.947], [3.85, 4.436, 11.443], [6.725, 10.242, 12.212], [7.854, 5.862, 6.423], [1.434, 7.113, 6.406], [-0.068, 9.776, 12.759], [2.864, 8.275, 10.092], [1.994, 0.681, 6.141], [9.397, 4.352, 7.794], [2.206, 7.173, 11.058], [10.083, 10.159, 11.226], [1.397, 2.892, 12.318], [9.008, 6.872, 13.608], [4.588, 8.775, 12.152], [5.011, 2.874, 6.506], [5.503, 6.865, 6.205], [4.252, 7.87, 6.213], [9.575, 8.837, 10.392], [2.147, 7.857, 12.521], [0.81, 0.317, 10.391], [9.069, 6.907, 8.519], [4.816, 9.271, 5.497], [0.716, 6.811, 10.519], [3.118, 5.863, 11.215], [6.713, 3.908, 11.894], [2.5, 8.381, 8.562], [2.096, 2.129, 6.897], [8.59, 2.023, 6.698], [3.474, 8.498, 13.3], [5.71, 4.23, 5.924], [5.738, 3.947, 9.189], [8.065, 6.547, 12.405], [7.604, 4.971, 12.696], [7.347, 1.027, 11.444], [2.938, 3.494, 12.332], [1.685, 7.072, 8.026], [0.053, 6.23, 6.288], [9.991, 10.393, 6.414], [1.025, 9.971, 6.64], [5.236, 4.462, 12.308], [6.66, 10.376, 8.876], [6.28, 5.552, 6.712], [3.852, 8.416, 7.68], [5.303, 1.534, 5.624], [3.381, 3.003, 6.471], [5.571, 2.79, 8.05], [1.128, 8.597, 5.811], [0.485, 3.819, 13.209], [5.718, 0.02, 6.071], [2.946, 6.941, 5.72], [0.622, 2.903, 19.447], [7.529, 9.562, 17.979], [5.842, 9.502, 21.341], [5.901, 8.357, 17.498], [1.238, 6.146, 15.091], [5.839, 4.255, 21.343], [7.586, 2.852, 19.107], [7.592, 3.929, 23.154], [7.591, 9.18, 23.154], [4.089, 5.369, 21.636], [2.242, 5.639, 17.586], [0.663, 9.153, 15.546], [9.34, 1.765, 19.034], [9.34, 9.503, 21.338], [0.598, 1.487, 23.101], [7.59, 10.618, 21.628], [0.585, 4.3, 18.032], [2.314, 1.659, 18.986], [7.582, 4.296, 17.567], [9.343, 1.528, 21.147], [4.092, 1.487, 23.1], [2.338, 4.256, 21.343], [9.533, 3.12, 17.493], [7.596, 8.158, 19.396], [4.092, 10.617, 21.629], [4.02, 2.841, 19.269], [0.588, 3.927, 23.161], [0.746, 8.168, 18.778], [5.85, 5.607, 17.506], [5.841, 6.779, 21.151], [2.34, 8.033, 22.733], [7.636, 5.66, 19.427], [2.34, 2.78, 22.728], [4.134, 4.275, 17.811], [9.341, 2.782, 22.729], [0.519, 0.38, 19.358], [0.396, 9.731, 17.479], [0.586, 9.18, 23.155], [0.59, 5.367, 21.636], [9.336, 6.998, 18.986], [5.829, 0.336, 17.542], [2.343, 1.533, 21.141], [7.589, 0.374, 19.517], [2.409, 7.044, 19.058], [4.086, 3.927, 23.157], [5.897, 6.941, 19.019], [4.185, 9.549, 17.881], [9.344, 4.252, 21.342], [7.583, 1.49, 23.098], [0.593, 5.696, 19.54], [0.597, 6.739, 23.105], [0.589, 10.619, 21.628], [9.155, 8.414, 17.429], [2.345, 6.783, 21.149], [2.339, 9.507, 21.346], [9.34, 6.779, 21.151], [7.592, 6.739, 23.106], [9.454, 5.654, 17.497], [5.814, 1.774, 18.997], [5.839, 1.529, 21.142], [4.092, 9.176, 23.154], [5.841, 8.031, 22.733], [2.376, 10.607, 17.552], [7.682, 4.004, 15.689], [9.341, 8.035, 22.73], [4.096, 5.612, 19.435], [4.096, 8.19, 19.36], [5.838, 2.782, 22.726], [7.592, 5.369, 21.634], [4.091, 6.736, 23.11], [2.248, 3.106, 17.447], [5.721, 3.104, 17.444], [1.104, 10.452, 14.164], [2.092, 3.076, 15.087], [9.777, 7.298, 15.589], [0.56, 1.257, 15.296], [9.164, 0.419, 17.443], [4.087, 0.354, 19.477], [2.854, 6.472, 15.772], [2.969, 9.828, 14.056], [3.019, 7.947, 17.057], [0.545, 6.079, 12.991], [3.911, 7.364, 14.37], [3.8, 4.837, 15.739], [9.245, 4.585, 14.323], [6.821, 7.555, 12.083], [5.875, 5.01, 14.829], [8.898, 1.943, 15.661]]}, "run_times": ["melt and quench of 2 cells with the learned potential PET-MAD, 64 runs (160 atoms): 1,994 to 6,026 s each on 4 vCPUs (AMD EPYC, Intel Xeon).", "r²SCAN relaxation, 127 runs (160 atoms): 106 to 1,113 s each on 16 vCPUs (AMD EPYC, Intel Xeon).", "HSE06 single point, 4 runs (160 atoms): 590 to 739 s each on 16 vCPUs (AMD EPYC, Intel Xeon)."]}